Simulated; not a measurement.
{"formula": "CaTe2O5", "space_group": "P2_1/c", "property": "point defect", "of": {"defect": "F on O's site", "site": ["O", "4e", 0.4779, 0.6066, 0.0909]}, "method": {"name": "HSE06 supercell at one k-point, with the atoms held where r²SCAN left them after a search in PBEsol, and corrected for its size", "program": "VASP 6.6.1, with our DFT code for the band gap and the permittivities, and pydefect 0.10.1 for the correction"}, "notes": ["VASP then ran HSE06 on three of the defect's structures and on the perfect cell, with the atoms held. Those are the states that were stable in r²SCAN or might become so, and the hybrid hasn't tested any other charge. The valence-band top is the perfect cell's highest level, moved by r²SCAN's step from its k-point to the true top, and the gap of 4.7 eV is HSE06's by our DFT code. These values leave out spin–orbit coupling, which hardly changes the ground state's gap.", "Only the nearest neighbours are listed, so longer bonds may be left out.", "The remaining notes are on the crystal's structure and ground state.", "The gap in r²SCAN is typically 20 to 30% too narrow, by our tests."], "caution": "Some of these results are doubtful; see the notes after them.", "values": {"host_band_gap_eV": 4.72, "stable_charges": [1, -1], "transition_levels": [{"charges": "+1/-1", "above_valence_band_eV": 3.1, "below_conduction_band_eV": 1.61}]}, "structure": {"cell": {"a": 9.469, "b": 5.735, "c": 11.093, "beta": 114.76}, "sites": [["Ca", "4e", 0.0221, 0.2012, 0.1396], ["Te", "4e", 0.2612, 0.6809, 0.2215], ["Te", "4e", 0.3492, 0.143, 0.4901], ["O", "4e", 0.1171, 0.6428, 0.5866], ["O", "4e", 0.1391, 0.511, 0.2855], ["O", "4e", 0.2043, 0.522, 0.8453], ["O", "4e", 0.2253, 0.0883, 0.5977], ["O", "4e", 0.4779, 0.6066, 0.0909]], "relaxed_in": "r²SCAN", "starting_structure": "a measured one from the Crystallography Open Database"}, "ground_state": {"method": "r²SCAN", "program": "our DFT code", "energy_above_hull_meV_per_atom": 0, "magnetic_order": "none"}, "notes_on_the_results": {"notes": ["Charges from +1 to −1 were calculated, in a supercell of 64 atoms whose images lie 11.1 Å apart. There, at one mean-value k-point, away from Γ, VASP relaxed 14 defect structures with PBEsol, and then, with r²SCAN, the best at each charge that the defect held. A relaxation stops, often at its first step in the second functional, once it is predicted to gain under 4 meV more in the first or 8 meV in the second, and that gain is counted. One that runs out of steps may have up to 50 meV left. The size correction (after Kumagai and Oba) uses a static permittivity of 8.5 to 19.4 by axis. Of three sites it is on the one that is lowest at a charge of +1, by 0.17 and 0.19 eV in PBEsol. Its other charges were started only there, and on another site its levels may differ. Of the five sites that O has, only three were calculated.", "As the Fermi level rises through the gap, the defect's charge goes from +1 to −1. (+1/−1) lies 3.10 eV above the valence-band top and 1.61 eV below the conduction-band bottom. It takes more than one electron at once (negative U), and there the charge 0 lies 0.14 eV higher.", "Counting from the valence-band top, the study from r²SCAN's energies, in the same gap, has (+1/−1) at 3.05 eV.", "At a charge of +1, it has 1 Te at 2.04 Å, where O had 2 Te at 1.91 to 2.18 Å (of which 1 Te is now 2.52 Å away). At a charge of −1, it has 1 Te at 2.11 Å, where O had 2 Te at 1.91 to 2.18 Å (of which 1 Te is now 3.17 Å away), and lies 1.6 Å off the site.", "HSE06 often makes so wide a gap too narrow, by a few tenths of an eV or, in the widest, by over 2 eV, so levels may lie further from one edge or both than is given, and one just inside the true gap may be missed."], "on_the_method": {"known_error": "Twenty donors' levels were 0.13 eV from measured ones on average, but the eight deeper than 0.1 eV were 0.3 off and the worst 1.2."}}, "run_times": {"this_property": ["Our DFT code, r²SCAN single point (32 atoms, 16 k-points): 23 s on 4 vCPUs (Intel Xeon 6975P-C).", "Our DFT code, HSE06 single point with band energies (32 atoms, 12 k-points, bands at 1 k-point): 3.1 min on 16 vCPUs (AMD EPYC).", "Our DFT code, r²SCAN single point with band energies (32 atoms, 45 k-points, bands at 4 k-points): 37 s on 16 vCPUs (Intel Xeon).", "Our DFT code, r²SCAN DFPT Γ-point phonons, permittivity and Born charges with their ground state (32 atoms, 16 k-points, further k-points of its own for the field's response): 2.4 min on 16 vCPUs (Intel Xeon).", "pydefect, finite-size charge corrections, 15 runs: 2 to 3 s each on 4 vCPUs, summing to 33 s.", "Its runs, timed or not, include those on the perfect crystal, and the semilocal search for the defect's structures."]}}